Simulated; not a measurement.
{"formula": "HfAg4", "space_group": "I4/m", "property": "electric field gradients and quadrupole couplings", "method": {"name": "r²SCAN", "program": "dft", "known_error": "In our tests on 74 crystals, 83 quadrupole couplings of various elements lay typically 10% from the measured ones, and within 25% four times in five, though small ones can be far off."}, "notes": ["The gradients are for atoms at rest. Vzz is the tensor's principal value of largest size. A coupling is the size of eQVzz/h, for the isotope's tabulated quadrupole moment Q (Stone, IAEA, INDC(NDS)-0833, 2021).", "Spin–orbit coupling is left out, which can move the gradients at and beside Hf. In our tests it moved some heavy elements' by next to nothing, and Bi's in Bi₂Se₃ by over half."], "caution": "Some of these results are doubtful; see the notes after them.", "values": {"sites": {"Hf": {"Vzz_1e21_V_per_m2": -11.6, "asymmetry": 0.0, "Vzz_axis": "along c", "isotope": "177Hf", "quadrupole_coupling_size_MHz": 948, "highest_NQR_line_MHz": 203}, "Ag": {"Vzz_1e21_V_per_m2": -3.08, "asymmetry": 0.4}}}, "structure": {"cell": {"a": 6.671, "c": 3.98}, "sites": [["Hf", "2a", 0, 0, 0], ["Ag", "8h", 0.201, 0.3962, 0]], "relaxed_in": "r²SCAN", "starting_structure": "a calculated one from the Alexandria database"}, "ground_state": {"method": "r²SCAN", "program": "dft", "energy_above_hull_meV_per_atom": 57, "magnetic_order": "none"}, "notes_on_the_results": {"notes": ["At Ag, a coarser mesh of k-points may change the gradient by up to a quarter, or by 0.04 × 10²¹ V/m² where it is small."]}, "run_times": {"this_property": ["r²SCAN single point with electric field gradients (5 atoms, 4,320 k-points): 13 s on 16 vCPUs (AMD EPYC).", "r²SCAN single point with electric field gradients (5 atoms, 2,048 k-points): 25 s on 4 vCPUs (AMD EPYC).", "Together these used 5.1 vCPU-minutes."]}}